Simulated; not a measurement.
{"formula": "Ca3Zn3Te2O12", "space_group": "Ia-3d", "property": "point defect", "of": {"defect": "F on O's site"}, "method": {"name": "HSE06 supercell at one k-point, with the atoms held where r²SCAN left them after a search in PBEsol, and corrected for its size", "program": "VASP 6.6.1, with our DFT code for the band gap and the permittivities, and pydefect 0.10.1 for the correction"}, "notes": ["Charges from +1 to −1 were calculated, in a supercell of 80 atoms whose images lie 10.9 Å apart. There, at one mean-value k-point, away from Γ, VASP relaxed eleven defect structures with PBEsol, and then, with r²SCAN, the best at each charge that the defect held. A relaxation stops, often at its first step in the second functional, once it is predicted to gain under 4 meV more in the first or 8 meV in the second, and that gain is counted. One that runs out of steps may have up to 50 meV left. The size correction (after Kumagai and Oba) uses a static permittivity of 10.1.", "VASP then ran HSE06 on three of the defect's structures and on the perfect cell, with the atoms held. Those are the states that were stable in r²SCAN or might become so, and the hybrid hasn't tested any other charge. The valence-band top is the perfect cell's highest level, moved by r²SCAN's step from its k-point to the true top, and the gap of 4.2 eV is HSE06's by our DFT code. These values leave out spin–orbit coupling, which hardly changes the ground state's gap.", "Only the nearest neighbours are listed, so longer bonds may be left out.", "The remaining notes are on the crystal's structure and ground state.", "The gap in r²SCAN is typically 20 to 30% too narrow, by our tests."], "caution": "Some of these results are doubtful; see the notes after them.", "structure": {"cell": {"a": 12.575}, "sites": [["Ca", "24c", 0.125, 0, 0.25], ["Zn", "24d", 0.375, 0, 0.25], ["Te", "16a", 0, 0, 0], ["O", "96h", 0.0268, 0.0499, 0.6429]], "relaxed_in": "r²SCAN", "starting_structure": "a measured one from the Crystallography Open Database"}, "values": {"host_band_gap_eV": 4.23, "stable_charges": [1, -1], "further_charges_may_be_stable": true, "transition_levels": [{"charges": "+1/-1", "above_valence_band_eV": 3.35, "below_conduction_band_eV": 0.88}]}, "ground_state": {"method": "r²SCAN", "program": "our DFT code", "energy_above_hull_meV_per_atom": 0, "magnetic_order": "none"}, "notes_on_the_results": {"notes": ["As the Fermi level rises through the gap, the defect's charge goes from +1 to −1. (+1/−1) lies 3.35 eV above the valence-band top and 0.88 eV below the conduction-band bottom. It takes more than one electron at once, but there the charge 0 lies 0.07 eV higher, so near that a negative U isn't shown.", "Counting from the valence-band top, the study from r²SCAN's energies, in the same gap, has (+1/−1) at 3.33 eV.", "At a charge of +1, it has 1 Zn at 2.08 Å, 1 Te at 2.13 Å and 2 Ca at 2.50 to 2.71 Å, where O had 1 Zn at 1.93 Å, 1 Te at 1.93 Å and 2 Ca at 2.42 to 2.55 Å. At a charge of −1, it has 1 Zn at 1.96 Å and 2 Ca at 2.31 to 2.33 Å, where O had 1 Zn at 1.93 Å, 1 Te at 1.93 Å and 2 Ca at 2.42 to 2.55 Å (of which 1 Te is now 2.68 Å away), and lies 0.8 Å off the site.", "HSE06 often makes so wide a gap too narrow, by a few tenths of an eV or, in the widest, by over 2 eV, so levels may lie further from one edge or both than is given, and one just inside the true gap may be missed."], "on_the_method": {"known_error": "Twenty donors' levels were 0.13 eV from measured ones on average, but the eight deeper than 0.1 eV were 0.3 off and the worst 1.2."}}, "run_times": {"this_property": ["Our DFT code, r²SCAN single point (80 atoms, 3×3×3 k-mesh): 11 s on 16 vCPUs (AMD EPYC).", "Our DFT code, HSE06 single point (80 atoms, 2×2×2 k-mesh): 2.8 min on 32 vCPUs (AMD EPYC).", "Our DFT code, r²SCAN single point with band energies (80 atoms, 3×3×3 k-mesh, bands at 4 k-points): 17 s on 16 vCPUs (AMD EPYC).", "Our DFT code, r²SCAN DFPT Γ-point phonons, permittivity and Born charges with their ground state (80 atoms, 3×3×3 k-mesh, further k-points of its own for the field's response): 24 min on 16 vCPUs (Intel Xeon).", "pydefect, finite-size charge corrections, 12 runs: 2 s each on 4 vCPUs, summing to 24 s.", "Its runs, timed or not, include those on the perfect crystal, and the semilocal search for the defect's structures."]}}